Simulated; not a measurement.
{"material": "amorphous SiO₂/largely crystalline HfO₂ with an oxide layer of 75% Ca and 25% Na", "family": "dipole layers between amorphous silica and largely crystalline hafnia", "design": {"dopant": "Ca", "codopant": "Na", "share": 25}, "added_cations_1e14_per_cm2": {"Ca": 5.44, "Na": 1.81}, "method": "Learned potentials made this structure. NEP89 quenched the two films, and PET-MAD relaxed them, and then, with every mass set to 25 u, melted the middle of the stack at 5000 K, held it at 3200 K for 4.5 ps, cooled it to 1400 K in 9 ps and then to 100 K, and relaxed it. r²SCAN at 500 eV (PAW, Γ point, dipole correction) then relaxed it for up to 12 steps, towards 0.12 eV/Å. Atoms tagged 0 stayed where the potentials put them, and those tagged 2 moved as one body. The undoped stacks' and crystalline oxides' values were calculated beforehand in the DFT code, with the same PAW files. A threshold shift is the vacuum step of a blank, which is the same stack with a layer of HfO₂, less this stack's.", "check_against_measurements": "This method missed its check: for six elements, differences between mean shifts were 0.32 V off, where 0.25 was allowed and predicting no change gives 0.44. That supports a large change's direction, and not its size. The other quantities are unchecked. No measured shift was compared for Ca. No measured shift was compared for Na.", "limits": "There is no silicon channel, gate metal or fixed charge, and the layer was put at the interface by hand. The potentials have no explicit long-range electrostatics. PET-MAD's energies favour large dipoles more than r²SCAN's do, so it probably exaggerates differences between layers. The slab's free faces can set its gap. The melt's height is fixed by an assumed volume for each oxide, which the added thickness mostly repeats.", "note": "This is one small glass. Its step scatters from glass to glass by 0.6 to 1.2 V, depending on the layer, so only the mean of many is a prediction. A state's shares are as the DFT code divides it among the atoms, and another division would give other shares.", "zero_of_the_shifts": "The blank only adds HfO₂ to HfO₂, which should shift nothing, yet its vacuum step lies 0.26 ± 0.05 V from that of the stack with no layer, for an unknown cause. So the zero of these shifts is unsure by about that much, and those from the blank were mostly more negative than the measured ones.", "threshold_shift_of_all_cells_V": {"mean": -1.138, "standard_error": 0.086, "cells": 128, "mean_from_the_stack_with_no_layer": -0.874}, "r2SCAN": {"vacuum_step_hafnia_less_silica_eV": -0.69, "slab_gap_eV": 4.252, "highest_filled_state_shares": {"O": 0.95, "Si": 0.0, "Hf": 0.04, "Na": 0.0, "Ca": 0.0}, "lowest_empty_state_shares": {"O": 0.62, "Si": 0.3, "Hf": 0.02, "Na": 0.02, "Ca": 0.05}, "threshold_shift_V": 0.143, "largest_force_left_eV_per_angstrom": 0.436, "dopants": {"Ca": {"effective_coordination_number": 4.97, "oxygen_bond_angstrom": 2.355, "share_of_its_oxygens_on_Si": 0.48, "share_of_its_oxygens_on_Hf": 0.56}, "Na": {"effective_coordination_number": 4.24, "oxygen_bond_angstrom": 2.369, "share_of_its_oxygens_on_Si": 1.0, "share_of_its_oxygens_on_Hf": 0.38}}, "Si_O_Si_bridges": 41, "oxygens_on_one_Si": 14, "O_O_bonds": 0}, "structure_from_the_learned_potentials": {"cell_angstrom": [10.5, 10.5, 29.0], "elements": "O O Si Si O O O O O Si O O O Si Si Si O O Si O Si O O Si O Si O Si O O O O O O O Si Si O Si O Si Si Si O O O Si Si O Si O O O O Si O O Si O O O O O O Si O O O O O Si O Hf O O O O Hf Hf Hf O O O O O Hf O Hf O Hf O O O O Hf Hf O O Hf O O O Hf Hf Hf O O O O Hf O O Hf O O Hf Hf O O O O O O O O Hf O Hf O O O O Hf O O O Hf Hf O Hf O O Hf O O O O O Na O O Ca Ca Na Ca Ca Ca O Ca", "tags": "010111000101001111101011001110110110000000100001010000011011101101010011221212221111212121112222121211121222112221121122122111121112122122211212111111111111111", "positions_angstrom": [[4.548, 9.423, 6.503], [9.936, 3.528, 9.554], [1.286, 8.733, 9.112], [0.548, 2.392, 10.014], [3.45, 2.139, 13.566], [4.425, 2.806, 11.194], [8.358, 1.677, 8.673], [8.595, 7.397, 7.967], [8.01, 4.345, 7.778], [4.7, 7.195, 10.317], [7.079, 8.586, 6.014], [10.375, 1.333, 11.038], [4.397, 6.359, 8.89], [4.321, 5.8, 7.394], [5.326, 10.355, 10.869], [4.759, 2.062, 12.643], [9.464, 9.523, 11.887], [9.853, 3.412, 16.923], [1.392, 6.396, 14.75], [0.946, 1.65, 8.655], [10.384, 6.411, 10.489], [2.76, 8.645, 8.425], [6.112, 1.035, 9.972], [7.458, 6.547, 11.849], [8.089, 6.135, 5.787], [7.242, 4.876, 6.434], [6.959, 9.672, 11.331], [3.483, 1.988, 10.12], [5.182, 0.494, 12.411], [6.336, 0.711, 5.531], [5.052, 8.826, 10.099], [3.648, 6.91, 11.432], [6.229, 2.314, 7.571], [7.754, 7.792, 12.89], [6.554, 6.999, 15.764], [0.662, 1.818, 7.044], [0.393, 9.435, 6.437], [3.767, 2.085, 8.505], [6.037, 2.273, 5.973], [2.039, 2.406, 6.469], [8.977, 3.139, 8.242], [6.831, 1.205, 8.571], [0.308, 10.363, 11.574], [0.237, 0.528, 6.138], [6.647, 10.227, 7.95], [4.456, 2.57, 5.832], [3.451, 2.866, 7.088], [7.965, 9.471, 12.586], [1.895, 8.942, 5.996], [5.679, 5.758, 16.273], [9.952, 2.892, 6.96], [6.951, 3.549, 5.462], [3.434, 4.455, 7.37], [9.718, 8.455, 5.844], [8.378, 7.651, 6.379], [6.297, 6.727, 10.737], [2.042, 2.752, 10.544], [3.227, 8.516, 6.851], [1.332, 10.496, 12.789], [0.077, 5.732, 15.541], [3.708, 0.421, 10.449], [3.613, 6.975, 6.523], [9.218, 5.852, 18.344], [7.226, 5.3, 12.839], [6.135, 9.835, 6.453], [8.804, 6.626, 10.823], [0.512, 7.299, 9.289], [0.702, 5.509, 11.402], [0.296, 9.447, 8.051], [5.799, 5.492, 6.827], [6.687, 4.137, 13.984], [1.202, 9.462, 10.535], [1.523, 0.141, 22.009], [5.358, 8.895, 21.53], [1.612, 5.219, 17.793], [0.155, 0.145, 23.482], [1.226, 7.101, 19.79], [9.36, 1.89, 23.109], [1.522, 7.141, 22.008], [9.36, 8.889, 23.112], [6.508, 5.049, 17.555], [0.976, 8.475, 17.59], [1.387, 0.342, 19.858], [6.654, 0.188, 19.944], [5.403, 7.144, 23.488], [5.149, 8.739, 19.374], [8.215, 0.14, 23.537], [2.634, 7.052, 17.846], [2.635, 1.891, 21.725], [0.261, 5.182, 19.405], [8.969, 8.323, 16.0], [0.774, 2.644, 14.74], [0.156, 7.144, 23.482], [8.215, 3.641, 23.536], [4.107, 8.89, 23.113], [6.772, 7.141, 22.014], [8.012, 3.848, 14.812], [0.108, 5.397, 21.524], [1.915, 1.066, 14.344], [7.883, 1.891, 21.726], [3.528, 8.928, 18.037], [7.724, 2.03, 18.041], [5.25, 5.288, 19.299], [1.523, 3.641, 22.008], [0.553, 9.082, 19.426], [8.214, 7.14, 23.538], [5.403, 0.143, 23.486], [7.884, 5.392, 21.725], [3.968, 6.894, 19.468], [2.7, 2.122, 19.361], [7.886, 8.89, 21.726], [5.404, 3.643, 23.488], [4.107, 5.39, 23.114], [4.31, 5.978, 17.125], [6.218, 8.953, 17.807], [4.108, 1.89, 23.115], [5.901, 1.794, 18.999], [6.484, 7.086, 19.825], [0.108, 8.895, 21.525], [5.357, 5.396, 21.53], [4.272, 3.41, 19.138], [0.155, 3.642, 23.48], [2.962, 3.642, 23.536], [2.369, 1.836, 17.419], [0.668, 7.598, 13.901], [8.261, 3.971, 18.15], [6.697, 3.742, 19.808], [6.772, 0.14, 22.014], [4.109, 0.626, 19.277], [1.547, 3.632, 19.952], [2.2, 7.358, 15.798], [2.963, 0.141, 23.536], [3.691, 0.278, 17.153], [0.108, 1.896, 21.523], [2.636, 8.891, 21.722], [3.102, 10.324, 15.323], [9.359, 5.391, 23.11], [6.771, 3.641, 22.014], [5.356, 1.896, 21.53], [1.019, 4.047, 16.126], [7.846, 10.303, 13.926], [2.962, 7.141, 23.535], [0.336, 8.756, 15.705], [2.635, 5.391, 21.724], [0.271, 0.146, 15.364], [6.039, 2.885, 13.216], [5.544, 4.775, 14.966], [5.394, 1.174, 17.07], [2.722, 4.766, 12.142], [2.184, 5.051, 14.459], [9.456, 3.623, 19.65], [8.568, 6.381, 14.828], [8.093, 7.804, 18.225], [2.496, 8.442, 12.539], [7.462, 8.426, 9.395], [9.17, 1.308, 19.7], [9.123, 1.871, 15.291], [9.295, 9.584, 19.03], [6.805, 9.257, 15.689]]}, "structure_after_r2SCAN": {"cell_angstrom": [10.5, 10.5, 29.0], "elements": "O O Si Si O O O O O Si O O O Si Si Si O O Si O Si O O Si O Si O Si O O O O O O O Si Si O Si O Si Si Si O O O Si Si O Si O O O O Si O O Si O O O O O O Si O O O O O Si O Hf O O O O Hf Hf Hf O O O O O Hf O Hf O Hf O O O O Hf Hf O O Hf O O O Hf Hf Hf O O O O Hf O O Hf O O Hf Hf O O O O O O O O Hf O Hf O O O O Hf O O O Hf Hf O Hf O O Hf O O O O O Na O O Ca Ca Na Ca Ca Ca O Ca", "tags": "010111000101001111101011001110110110000000100001010000011011101101010011221212221111212121112222121211121222112221121122122111121112122122211212111111111111111", "positions_angstrom": [[4.548, 9.423, 6.503], [9.93, 3.509, 9.553], [1.286, 8.733, 9.112], [0.535, 2.371, 10.024], [3.638, 2.072, 13.67], [4.412, 2.721, 11.2], [8.358, 1.677, 8.673], [8.595, 7.397, 7.967], [8.01, 4.345, 7.778], [4.751, 7.196, 10.292], [7.079, 8.586, 6.014], [10.358, 1.291, 11.015], [4.397, 6.359, 8.89], [4.321, 5.8, 7.394], [5.378, 10.322, 10.819], [4.828, 1.96, 12.625], [9.592, 9.454, 11.877], [9.958, 3.913, 16.432], [1.94, 6.574, 14.386], [0.946, 1.65, 8.655], [10.419, 6.361, 10.456], [2.76, 8.645, 8.425], [6.133, 1.046, 9.975], [7.506, 6.5, 11.771], [8.089, 6.135, 5.787], [7.242, 4.876, 6.434], [7.052, 9.678, 11.282], [3.473, 1.93, 10.114], [5.149, 0.36, 12.369], [6.336, 0.711, 5.531], [5.126, 8.816, 10.05], [3.715, 6.959, 11.427], [6.229, 2.314, 7.571], [7.832, 7.74, 12.798], [6.691, 6.837, 15.451], [0.662, 1.818, 7.044], [0.393, 9.435, 6.437], [3.767, 2.085, 8.505], [6.037, 2.273, 5.973], [2.039, 2.406, 6.469], [8.977, 3.139, 8.242], [6.831, 1.205, 8.571], [0.402, 10.369, 11.603], [0.237, 0.528, 6.138], [6.647, 10.227, 7.95], [4.456, 2.57, 5.832], [3.451, 2.866, 7.088], [8.073, 9.419, 12.518], [1.895, 8.942, 5.996], [5.98, 5.561, 16.078], [9.952, 2.892, 6.96], [6.951, 3.549, 5.462], [3.434, 4.455, 7.37], [9.718, 8.455, 5.844], [8.378, 7.651, 6.379], [6.341, 6.719, 10.671], [2.043, 2.7, 10.542], [3.227, 8.516, 6.851], [1.442, 10.658, 12.78], [0.482, 6.128, 15.166], [3.737, 0.356, 10.38], [3.613, 6.975, 6.523], [9.627, 5.852, 18.45], [7.261, 5.214, 12.678], [6.135, 9.835, 6.453], [8.842, 6.564, 10.754], [0.512, 7.299, 9.289], [0.751, 5.432, 11.322], [0.296, 9.447, 8.051], [5.799, 5.492, 6.827], [6.892, 3.948, 13.755], [1.272, 9.498, 10.516], [2.132, -0.003, 21.77], [5.967, 8.751, 21.291], [1.935, 5.051, 17.47], [0.764, 0.001, 23.243], [1.8, 6.924, 19.569], [9.969, 1.746, 22.871], [2.131, 6.997, 21.769], [9.969, 8.745, 22.873], [6.977, 5.006, 17.32], [1.217, 8.036, 17.325], [2.023, 0.189, 19.65], [7.453, 0.191, 19.677], [6.012, 7.0, 23.249], [5.366, 8.484, 19.281], [8.824, -0.004, 23.299], [3.033, 6.826, 17.59], [3.244, 1.747, 21.487], [0.786, 5.028, 19.215], [9.13, 8.168, 15.842], [1.062, 2.542, 14.82], [0.765, 7.0, 23.244], [8.824, 3.497, 23.298], [4.716, 8.745, 22.874], [7.381, 6.997, 21.776], [8.309, 3.693, 14.411], [0.717, 5.253, 21.286], [2.157, 0.927, 14.482], [8.492, 1.747, 21.487], [3.566, 8.781, 18.122], [8.302, 2.019, 17.649], [5.74, 5.116, 19.096], [2.132, 3.497, 21.77], [1.219, 8.921, 19.149], [8.823, 6.996, 23.3], [6.012, -0.001, 23.248], [8.493, 5.248, 21.486], [4.401, 6.659, 19.27], [3.299, 1.904, 19.155], [8.495, 8.746, 21.487], [6.013, 3.499, 23.25], [4.716, 5.246, 22.876], [4.668, 5.664, 17.015], [6.275, 8.745, 17.627], [4.717, 1.746, 22.876], [6.497, 1.592, 18.667], [6.925, 6.949, 19.619], [0.717, 8.751, 21.287], [5.966, 5.252, 21.292], [4.906, 3.153, 18.87], [0.764, 3.498, 23.242], [3.571, 3.498, 23.298], [2.985, 1.452, 17.257], [1.346, 7.897, 13.659], [8.709, 4.006, 18.033], [7.278, 3.629, 19.583], [7.381, -0.004, 21.776], [4.77, 0.37, 19.094], [2.208, 3.498, 19.698], [2.861, 7.185, 15.579], [3.572, -0.004, 23.298], [4.257, -0.062, 16.981], [0.717, 1.752, 21.285], [3.245, 8.747, 21.483], [3.474, 10.084, 15.2], [9.968, 5.247, 22.872], [7.38, 3.497, 21.776], [5.965, 1.752, 21.292], [1.238, 4.3, 15.699], [7.966, 10.239, 13.854], [3.571, 6.997, 23.297], [0.515, 8.554, 15.56], [3.244, 5.247, 21.485], [0.52, -0.017, 15.44], [6.215, 2.712, 13.0], [5.819, 4.474, 14.872], [5.983, 0.86, 16.796], [2.849, 4.762, 11.837], [2.399, 5.079, 14.026], [10.109, 3.412, 19.298], [8.751, 6.122, 14.758], [8.501, 7.858, 18.176], [2.982, 8.887, 12.377], [7.524, 8.434, 9.411], [9.697, 1.161, 19.435], [9.328, 1.863, 15.391], [9.963, 9.487, 18.8], [7.011, 9.086, 15.515]]}, "run_times": ["melt and quench of 2 cells with the learned potential PET-MAD, 64 runs (159 atoms): 2,047 to 5,089 s each on 4 vCPUs (AMD EPYC, Intel Xeon).", "r²SCAN relaxation, 128 runs (159 atoms): 94 to 1,174 s each on 16 vCPUs (AMD EPYC, Intel Xeon).", "HSE06 single point, 4 runs (159 atoms): 416 to 817 s each on 16 vCPUs (AMD EPYC, Intel Xeon)."]}